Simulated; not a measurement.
{"formula": "Ba2In2Sn", "space_group": "C2/m", "property": "plasma frequency and Fermi velocity", "method": {"name": "r²SCAN", "program": "The DFT code and BoltzTraP2 26.3.1", "known_error": "In our tests on 28 metals, its plasma frequencies missed the measured ones by 13% in the median and were mostly too high, most of all in the magnets Fe and FeSn, at 1.7 and 2.6 times the measured."}, "notes": ["BoltzTraP2 interpolated the bands from 1130 irreducible k-points. The sums over the Fermi surface are at 300 K, without spin–orbit coupling. The plasma frequency is Drude's, unscreened. All electrons are taken to have one mean free path λ, which isn't calculated. Correlations that make electrons heavier are left out."], "values": {"plasma_frequency_eV": 2.06, "rms_fermi_velocity_1e5_m_per_s": 4.03, "resistivity_times_mean_free_path_1e-16_ohm_m2": 48.6, "lowest_plasma_frequency_eV": 1.02, "highest_plasma_frequency_eV": 2.97, "resistivity_times_mean_free_path_along_best_axis_1e-16_ohm_m2": 23.3, "resistivity_times_mean_free_path_along_worst_axis_1e-16_ohm_m2": 201}, "structure": {"cell": {"a": 13.412, "b": 4.813, "c": 12.881, "beta": 114.37}, "sites": [["Ba", "4i", 0.1027, 0, 0.3952], ["Ba", "4i", 0.287, 0, 0.849], ["In", "4i", 0.0585, 0, 0.9322], ["In", "4i", 0.3834, 0, 0.3898], ["Sn", "4i", 0.4419, 0, 0.1907]], "relaxed_in": "r²SCAN", "starting_structure": "a calculated one from the Alexandria database"}, "ground_state": {"method": "r²SCAN", "program": "dft", "energy_above_hull_meV_per_atom": 89, "magnetic_order": "none"}, "notes_on_the_results": {"notes": ["The plasma frequency is 2.97 eV along b, 1.71 at 16° from a and 1.02 at 16° from the normal to the ab plane, with a root mean square of 2.06. On their own k-mesh, these sums have 0.38 states per eV and atom at the Fermi level.", "The resistivity times λ is 23.3 × 10⁻¹⁶ Ω m² along b, 72.4 at 13° from a and 201 at 13° from the normal to the ab plane, with a harmonic mean of 48.6."]}, "run_times": {"this_property": ["r²SCAN single point with band energies, 7 runs (10 atoms, 135 k-points): from 10 s (bands at 69 k-points) to 43 s (bands at 1,130 k-points) on 16 vCPUs (AMD EPYC), summing to 2.7 min.", "BoltzTraP2, band interpolation and Boltzmann transport, 4 runs (10 atoms, 4 bands): from 2 s (148 irreducible k-points) to 6 s (1,130 irreducible k-points) on 4 vCPUs (AMD EPYC), summing to 14 s.", "Together these used 44 vCPU-minutes."]}}